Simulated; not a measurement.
{"formula": "Pd12Ag3Al", "space_group": "P4/mmm", "property": "optical response and colour of a metal", "method": {"name": "r²SCAN", "program": "dft", "known_error": "In our tests on 21 metals, its reflectance near 633 nm missed the measured one by 4 percentage points in the median, but by 19 to 28 in copper, TiN and AuAl₂, and in an earlier test by 38 in VN."}, "notes": ["The spectrum is that of independent particles, without local fields or spin–orbit coupling. The free electrons' damping isn't calculated, but taken as 0.1 eV. The transitions between bands are smeared by 0.1 eV, and their lifetimes, which would smooth peaks and dips, are left out.", "A reflectance is a flat surface's at normal incidence, and the colour is that of its mirror reflection in daylight. They and ε are means over polarisations. The film is free-standing and has that mean ε, and the sunlight is AM1.5G. The sphere is far smaller than the wavelength, and a value for a range is a mean over photon energy.", "The lowest plasmon is taken as the first energy at which ε₁ rises through zero with an ε₂ under 2, or under 5 if that zero is sharp."], "structure": {"cell": {"a": 3.956, "c": 15.538}, "sites": [["Pd", "1a", 0, 0, 0], ["Pd", "1b", 0, 0, 0.5], ["Pd", "2g", 0, 0, 0.2541], ["Pd", "4i", 0, 0.5, 0.1269], ["Pd", "4i", 0, 0.5, 0.3826], ["Ag", "1c", 0.5, 0.5, 0], ["Ag", "2h", 0.5, 0.5, 0.2543], ["Al", "1d", 0.5, 0.5, 0.5]], "relaxed_in": "r²SCAN", "starting_structure": "a calculated one from the Alexandria database"}, "values": {"unscreened_plasma_energy_of_free_electrons_eV": 5.43, "least_unscreened_plasma_energy_over_polarisations_eV": 5.37, "polarisation_of_plasmon_and_onset": "none, as they are those of the mean ε", "lowest_plasmon_eV": null, "interband_onset_eV": null, "reflectance_percent": {"450 nm": 60, "550 nm": 63, "633 nm": 66, "650 nm": 67}, "permittivity_at_633_nm": {"ε1": -11, "ε2": 17}, "interband_ε2": {"0.5 eV": 77, "0.75 eV": 41, "1 eV": 31, "1.25 eV": 25, "1.5 eV": 22, "2 eV": 16, "3 eV": 9.3, "5 eV": 4.8}, "plasmonic_quality_−ε1/ε2_at_633_nm": 0.63, "colour_CIELAB": {"L*": 84, "a*": 0, "b*": 3, "C*": 3}, "sunlight_absorbed_by_an_opaque_piece_percent": 30, "daylight_through_a_10_nm_film_percent": 26, "width_of_hyperbolic_range_eV": 0.0, "absorption_of_a_small_sphere_in_water_um2_per_um3": {"400 to 700 nm": 19, "700 to 1350 nm": 4.2}, "mean_interband_ε2_from_800_to_2500_nm": 36}, "ground_state": {"method": "r²SCAN", "program": "dft", "energy_above_hull_meV_per_atom": 25, "magnetic_order": "none"}, "notes_on_the_results": {"notes": ["The free electrons' plasma energy is 5.43 eV (5.4 across c and 5.5 along c). The mean ε₁ first rises through zero at 7.17 eV, but with an ε₂ of 2.4 that is too damped to count as a plasmon. With such a loss a zero counts only if its width is under a fifth of its energy, and this one's width is 4.13 eV. The mean ε has no plasmon up to 24 eV.", "The mean ε₂ of the transitions between bands is already over 1 at 0.3 eV, the lowest energy that is looked at, so no onset is given.", "At 633 nm, depending on the polarisation, it reflects 65% across c and 68% along c, a contrast of 3 points.", "The absorption of a small sphere of it in water has no strong, clear peak between 0.5 and 5 eV, but rises to 102 μm² per μm³ by 5 eV. The sphere's plasmon needs ε₁ near −3.5 and a small ε₂."]}, "run_times": {"this_property": ["r²SCAN single point with independent-particle optics (16 atoms, 256 k-points, 128-point k-mesh for the optics, 275 bands, k·p interpolation between the k-points): 4.4 min on 4 vCPUs (Intel Xeon)."]}}